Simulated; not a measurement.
{"formula": "C8H4F4N2O", "space_group": "P-1", "property": "spin–orbit splittings at the band edges", "method": {"name": "r²SCAN with spin–orbit coupling", "program": "dft", "known_error": "In our tests on 11 semiconductors with no atom heavier than tellurium, r²SCAN's split-off energies were typically 5% under the measured ones (in Carrier and Wei, arXiv:cond-mat/0403409), while its gaps are usually too narrow, and its spin splittings have had only one test against measurement (Sakano et al., arXiv:1205.3005)."}, "notes": ["The bands, and so the gap, were made self-consistent with spin–orbit coupling, with no atom moved.", "The crystal has an inversion, which with time reversal keeps every level twofold, so no band's spins are split.", "Coordinates of k are in the reciprocal axes of the conventional cell.", "The remaining notes are on the crystal's structure and ground state.", "In a crystal of molecules, the gap in r²SCAN+rVV10 was typically 35 to 45% narrower than by G₀W₀ in our tests."], "caution": "The crystal's structure or ground state is in some doubt; see the notes after the results.", "structure": {"cell": {"a": 4.414, "b": 8.324, "c": 11.36, "alpha": 109.97, "beta": 97.22, "gamma": 99.6}, "sites": [["C", "2i", 0.0452, 0.3068, 0.3631], ["C", "2i", 0.073, 0.0015, 0.6695], ["C", "2i", 0.1155, 0.1664, 0.3927], ["C", "2i", 0.2136, 0.7181, 0.7294], ["C", "2i", 0.2298, 0.8758, 0.0858], ["C", "2i", 0.3337, 0.0261, 0.7609], ["C", "2i", 0.4097, 0.6514, 0.16], ["C", "2i", 0.4014, 0.8842, 0.7912], ["H", "2i", 0.1901, 0.5706, 0.0971], ["H", "2i", 0.2164, 0.124, 0.0732], ["H", "2i", 0.4102, 0.6507, 0.2558], ["H", "2i", 0.3959, 0.4007, 0.8765], ["O", "2i", 0.0031, 0.2235, 0.9938], ["N", "2i", 0.3319, 0.0526, 0.1153], ["N", "2i", 0.4358, 0.8283, 0.1626], ["F", "2i", -0.0075, 0.1347, 0.6418], ["F", "2i", 0.2296, 0.4666, 0.4223], ["F", "2i", 0.2771, 0.582, 0.7568], ["F", "2i", 0.3714, 0.1925, 0.4793]], "relaxed_in": "r²SCAN+rVV10", "starting_structure": "a measured one from the Crystallography Open Database"}, "values": {"r²SCAN_gap_without_the_coupling_eV": 3.72, "r²SCAN_gap_with_the_coupling_eV": 3.72, "valence_top_at": "near k = (0.45, 0.33, −0.55)", "conduction_bottom_at": "Γ", "valence_spin_splitting_meV": 0, "valence_spin_splitting_coefficient_α_eV_Å": 0, "conduction_spin_splitting_meV": 0, "conduction_spin_splitting_coefficient_α_eV_Å": 0}, "ground_state": {"method": "r²SCAN+rVV10", "program": "dft", "energy_above_hull_meV_per_atom": 274, "magnetic_order": "none"}, "notes_on_the_results": {"notes": ["Without the coupling, neither edge is a threefold level that lies clear of the other bands, so no split-off energy is given.", "The remaining notes are on the crystal's structure and ground state.", "Its volume ends 9% smaller and its cell's a ends 12% shorter than in the measured structure from which it began. The calculation leaves out thermal and zero-point expansion."]}, "run_times": {"this_property": ["r²SCAN single point, 2 runs (38 atoms): 7 s (30 k-points) and 16 s (120 k-points) on 16 vCPUs (AMD EPYC).", "r²SCAN single point with band energies, 2 runs (38 atoms, 30 k-points): 12 s (bands at 30 k-points) and 16 s (bands at 140 k-points) on 16 vCPUs (AMD EPYC).", "r²SCAN+SOC single point with band energies (38 atoms, 30 k-points, with a search for the band edges over many further k-points): 20 s on 16 vCPUs (AMD EPYC).", "Together these used 19 vCPU-minutes."]}}